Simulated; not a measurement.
{"formula": "Sc2Nb3Ge3", "space_group": "Amm2", "property": "relaxed structure and formation energy", "method": {"name": "r²SCAN", "program": "dft", "known_error": "On alloys and other crystals with few anions or none in our tests, it missed measured formation enthalpies by 0.05 eV per atom and volumes by 1.5% on average. Its competing phases and elements may have used any of our builds. Put on one zero, their energies agreed within 0.13 meV per atom in nine of ten, but about one magnetic run in fifty ended in another state."}, "notes": ["A learned potential took the relaxation's first steps, and DFT finished it. No distortion of lower symmetry was looked for, except any that an order of spins or orbitals brings, so the crystal may be unstable against one.", "The hull is built from a list of measured and predicted phases of these elements, in the same method. Most of those were relaxed by a learned potential and then loosely by DFT, which in a few left the potential's cell as it was.", "In our tests the cohesive energies of 22 transition metals missed by 0.4 eV per atom on average, and a compound carries its elements' errors in proportion.", "The states at the Fermi level are averaged over about 0.1 eV.", "A label such as Sc1 counts that element's sites, in the structure's order.", "The formation energy is relative to hcp Sc (ferromagnetic in r²SCAN, unlike the real metal; the moments lower that metal by about 40 meV per Sc atom), bcc Nb and diamond Ge.", "Our list of phases has no other structure of this formula, so none was compared.", "The relaxed crystal is itself among the listed phases, one from the Materials Project."], "values": {"formation_energy_eV_per_atom": -0.702, "energy_above_hull_meV_per_atom": 17, "cohesive_energy_eV_per_atom": 5.58, "band_gap_eV": 0.0, "states_at_fermi_level_per_eV_per_atom": 0.45, "unenhanced_sommerfeld_coefficient_mJ_per_K2_per_mol_of_atoms": 1.06, "density_g_per_cm3": 6.77, "volume_Å3_per_atom": 17.97, "magnetic_order": "none", "dimensions_of_bonding": 3, "is_polar": true, "nearest_neighbours_Å": {"Nb–Ge": 2.67, "Sc–Ge": 2.67, "Nb–Nb": 2.71}, "neighbours": {"Sc1": "5 Ge (2 at 2.69, 1 at 2.82 and 2 at 2.92 Å), 8 Nb (4 at 3.31 and 4 at 3.38 Å) and 2 Sc at 3.38 Å", "Sc2 and Sc3": "5 Ge at 2.67 to 2.92 Å, 6 Nb at 3.25 to 3.52 Å and 4 Sc at 3.36 to 3.47 Å", "Nb1": "5 Ge (2 at 2.67, 1 at 2.72 and 2 at 2.87 Å), 4 Nb (2 at 3.18 and 2 at 3.21 Å) and 5 Sc (2 at 3.38, 2 at 3.39 and 1 at 3.52 Å)", "Nb2": "4 Nb (2 at 2.71, 1 at 3.18 and 1 at 3.21 Å), 6 Ge (1 at 2.75, 4 at 2.78 and 1 at 2.80 Å) and 4 Sc at 3.25 to 3.31 Å", "Ge1": "5 Sc (2 at 2.70, 1 at 2.82 and 2 at 2.92 Å) and 4 Nb at 2.78 Å", "Ge2 and Ge4": "6 Nb at 2.67 to 2.80 Å and 3 Sc at 2.67 to 2.92 Å", "Ge3": "3 Sc (1 at 2.68, 1 at 2.69 and 1 at 2.80 Å) and 6 Nb (2 at 2.75, 2 at 2.78 and 2 at 2.87 Å)"}, "shortest_distances_of_other_pairs_Å": {"Ge–Ge": 3.21}, "lowest_mixture_of_other_formulas": [{"formula": "ScNbGe", "space_group": "P4/nmm", "share_of_atoms": 0.5, "formation_energy_eV_per_atom": -0.723, "structure_is_from": "OQMD"}, {"formula": "Sc2Nb3Ge4", "space_group": "Pnma", "share_of_atoms": 0.375, "formation_energy_eV_per_atom": -0.785, "structure_is_from": "the Materials Project"}, {"formula": "Nb2Ge", "space_group": "Pnma", "share_of_atoms": 0.125, "formation_energy_eV_per_atom": -0.511, "structure_is_from": "Alexandria"}], "energy_above_that_mixture_meV_per_atom": 17}, "structure": {"cell": {"a": 5.413, "b": 13.654, "c": 7.782}, "sites": [["Sc", "2a", 0, 0, 0.0026], ["Sc", "2b", 0.5, 0, 0.5], ["Sc", "4d", 0, 0.1269, 0.3752], ["Nb", "4e", 0.5, 0.134, 0.1131], ["Nb", "8f", 0.25, 0.167, 0.7484], ["Ge", "2a", 0, 0, 0.6405], ["Ge", "2b", 0.5, 0, 0.8625], ["Ge", "4d", 0, 0.1949, 0.0528], ["Ge", "4e", 0.5, 0.1928, 0.4401]], "relaxed_in": "r²SCAN", "before_relaxation": {"source": "a calculated one from the Materials Project", "space_group": "Amm2", "cell": {"a": 5.432, "b": 13.671, "c": 7.804}, "sites": [["Sc", "2a", 0, 0, 0], ["Sc", "2b", 0.5, 0, 0.4996], ["Sc", "4d", 0, 0.127, 0.3741], ["Nb", "4e", 0.5, 0.1339, 0.1126], ["Nb", "8f", 0.2497, 0.1669, 0.7472], ["Ge", "2a", 0, 0, 0.6382], ["Ge", "2b", 0.5, 0, 0.862], ["Ge", "4d", 0, 0.1948, 0.0517], ["Ge", "4e", 0.5, 0.1929, 0.4392]]}}, "notes_on_the_results": {"notes": ["No lower state came from starting with parallel or opposed spins."]}, "run_times": {"relaxation_and_ground_state": ["The learned potential PET-MAD, first guess at the structure, which DFT may not use (16 atoms): 11 s on 4 vCPUs (AMD EPYC).", "r²SCAN single point, 13 runs: from 23 s (16 atoms, 120 k-points, light settings) to 4.1 min (32 atoms, 72 k-points, spin-polarised, light settings) on 4 vCPUs, summing to 16 min.", "r²SCAN relaxation (16 atoms, 175 k-points, 5 steps): 40 s on 4 vCPUs (AMD EPYC 9R45).", "r²SCAN single point with band energies (16 atoms, 150 k-points, bands at 137 k-points): 1.9 min on 4 vCPUs (Intel Xeon 6975P-C).", "Together these used 73 vCPU-minutes."]}}